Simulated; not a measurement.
{"property": "binding energies and charge levels of a defect pair", "host": "β-Ga₂O₃", "formula": "Ga2O3", "space_group": "C2/m", "defect": "In on a site of Ga next to an interstitial O", "symbol": "In_Ga–O_i", "method": "The defects' values and the gaps are calculated by DFT, and not measured. The main ones are the hybrid HSE06's, with PBE0's and r²SCAN's beside them where those were obtained. The program is the DFT code, a plane-wave PAW code, at 420 eV, with one mean-value k-point in each supercell. In every functional the cell is held at r²SCAN's lattice, and the host's sites and the distances between them are r²SCAN's. At each charge r²SCAN relaxed many starts in the small cell (sites, bonds made or broken, spins and random moves), and the best of those in the main cell. HSE06 then relaxed the best few at the charges that might be stable, with further starts where a carrier might settle on one atom. PBE0, whose gap is wider, relaxed HSE06's lowest states again. Charged cells have Kumagai and Oba's correction (Phys. Rev. B 89, 195205), by our own code, with the static permittivity. Band edges are the perfect crystal's in the same functional, a hybrid's from a coarse mesh plus r²SCAN's change to a fine one, and they aren't shifted to the measured gap. As a check of the size, r²SCAN's lowest structures were relaxed again in the large cell. There is no spin–orbit coupling, dispersion term or vibrational energy. Each run's spin is collinear and fixed. Open shells with no net spin were tried only on dangling bonds in a covalent crystal, or where some moments had turned over by themselves. Holes on separate anions were mostly tried only with parallel spins, so their net spin is undecided.", "known_error": "Against 60 measured levels of pairs, most of them in Si and none a deep one in an oxide, this method's HSE06 missed by 0.09 eV on average and by at most 0.42, so close levels or spins may be in the wrong order, and 14 of the 60 came out metastable or at or beyond a band's edge. Against 18 measured binding energies HSE06 missed by 0.21 eV on average and by at most 0.74, nearly always binding too strongly. Other functionals' values weren't checked against measurements. Levels in wide-gap oxides and nitrides are probably less sure, since they move with the share of exact exchange. The large cell moved about 95% of r²SCAN's levels and bindings by 0.09 eV or less, though it tends to move a layered host's further. Searching 61 defects again, with three times the random moves, found a lower state in HSE06 for 5 of them, by 0.2 to 0.5 eV, and at 7 of 183 stable charges.", "definitions": "The two parts are nearest neighbours of their kinds of site, and an interstitial lies beside its partner or on an atom beside it. A binding energy is the separate parts' energy less the pair's, so it's positive where they attract. At a fixed charge the parts share it in the cheapest way that their counted states allow, which may leave a hole (h⁺) or an electron (e⁻) to the crystal. At a given Fermi level each has its own stable charge, and electrons come and go at that level. A neutral defect is the lowest of its neutral state and its charged ones with their carriers given to the crystal, at the band's edge or self-trapped. Each charge has the lowest sites, shape and spin that were found for it, so a level may join states on unlike sites. Levels are thermodynamic. Stable charges, structures and unlabelled values are HSE06's. A level at or just beyond an edge is of a localised state, and may lie inside the real gap, above all where HSE06's is too narrow. Another functional's values are for the same charges, from its own valence band, and may lie outside its own gap. They're left out where no such state was obtained in it, or its lowest isn't counted. A state isn't counted if a carrier has over 30% of its weight spread on the far half of the atoms, so shallow, hydrogen-like levels are missing, and such a donor or acceptor shows as charged across the gap. Nor is one in which the host breaks down at an extreme charge, by joining its anions with more holes than the parts bring or by further atoms leaving their sites, though most that have a milder charge's shape do count, as do most pairs with v_O at +2. Such states weren't searched in full. A state's energy is its cell's less the perfect cell's, with its electrons exchanged at the valence band's top and no reservoir for its atoms. Its nearest atoms are in Å from its middle. An atom's moment is the spin in its share of the cell, which can be a neighbour's dangling bond's. A small v is a vacancy.", "notes_with_values_in_HSE06_unless_they_name_another_method": ["Some of these results are doubtful; see the notes after them."], "band_gap_eV": {"HSE06": 4.18, "PBE0": 4.9, "r2SCAN": 3.03}, "binding_energies": {"at_fixed_charge": [{"reaction": "In_Ga(0) + O_i(+1) + h⁺ → In_Ga–O_i(+2)", "binding_eV": {"HSE06": 0.33}}, {"reaction": "In_Ga(0) + O_i(+1) → In_Ga–O_i(+1)", "binding_eV": {"HSE06": -0.1, "PBE0": -0.1, "r2SCAN": -0.03, "r2SCAN_in_the_large_cell": -0.03}}, {"reaction": "In_Ga(0) + O_i(0) → In_Ga–O_i(0)", "binding_eV": {"HSE06": -0.1, "PBE0": -0.11, "r2SCAN": 0.0, "r2SCAN_in_the_large_cell": 0.02}}, {"reaction": "In_Ga(0) + O_i(-2) → In_Ga–O_i(-2)", "binding_eV": {"HSE06": 0.34, "PBE0": 0.34, "r2SCAN": 0.39, "r2SCAN_in_the_large_cell": 0.36}}], "by_fermi_level_in_HSE06": [{"fermi_level": "the host's own trapped hole's", "reaction": "In_Ga(0) + O_i(+1) → In_Ga–O_i(+2) + e⁻", "binding_eV": {"HSE06": 0.33}}, {"fermi_level": "mid-gap", "reaction": "In_Ga(0) + O_i(0) → In_Ga–O_i(0)", "binding_eV": {"HSE06": -0.1}}, {"fermi_level": "the conduction band's bottom", "reaction": "In_Ga(0) + O_i(-2) → In_Ga–O_i(-2)", "binding_eV": {"HSE06": 0.34}}], "between_neutral_defects_in_HSE06": {"binding_eV": {"HSE06": -0.1}, "with_their_carriers_in_the_crystal": []}}, "stable_charges_in_HSE06": [2, 1, 0, -2], "charge_transition_levels": [{"transition": "(+2/+1)", "above_valence_band_eV": {"HSE06": 0.67, "PBE0": 1.05, "r2SCAN": -0.33, "r2SCAN_in_the_large_cell": -0.32}, "below_conduction_band_in_HSE06_eV": 3.52}, {"transition": "(+1/0)", "above_valence_band_eV": {"HSE06": 1.46, "PBE0": 1.85, "r2SCAN": 0.6, "r2SCAN_in_the_large_cell": 0.6}, "below_conduction_band_in_HSE06_eV": 2.73}, {"transition": "(0/-2)", "above_valence_band_eV": {"HSE06": 3.07, "PBE0": 3.46, "r2SCAN": 2.15, "r2SCAN_in_the_large_cell": 2.17}, "below_conduction_band_in_HSE06_eV": 1.11}], "levels_of_metastable_charges_between": [{"transition": "(0/-1)", "above_valence_band_eV": {"HSE06": 3.18, "r2SCAN": 2.12}, "below_conduction_band_in_HSE06_eV": 1.01}, {"transition": "(-1/-2)", "above_valence_band_eV": {"HSE06": 2.97, "r2SCAN": 2.17}, "below_conduction_band_in_HSE06_eV": 1.22}], "parts_alone": {"In_Ga": {"stable_charges_in_HSE06": [0], "charge_transition_levels": []}, "O_i": {"stable_charges_in_HSE06": [1, 0, -2], "charge_transition_levels": [{"transition": "(+1/0)", "above_valence_band_eV": {"HSE06": 1.45, "PBE0": 1.84, "r2SCAN": 0.64, "r2SCAN_in_the_large_cell": 0.65}, "below_conduction_band_in_HSE06_eV": 2.73}, {"transition": "(0/-2)", "above_valence_band_eV": {"HSE06": 3.29, "PBE0": 3.69, "r2SCAN": 2.34, "r2SCAN_in_the_large_cell": 2.34}, "below_conduction_band_in_HSE06_eV": 0.89}], "levels_of_metastable_charges_between": [{"transition": "(0/-1)", "above_valence_band_eV": {"HSE06": 3.55, "PBE0": 3.94, "r2SCAN": 2.43, "r2SCAN_in_the_large_cell": 2.43}, "below_conduction_band_in_HSE06_eV": 0.64}, {"transition": "(-1/-2)", "above_valence_band_eV": {"HSE06": 3.04, "PBE0": 3.43, "r2SCAN": 2.25, "r2SCAN_in_the_large_cell": 2.26}, "below_conduction_band_in_HSE06_eV": 1.15}]}}, "states": [{"method": "HSE06", "charge": 2, "stable_for_fermi_levels_eV": [0.0, 0.67], "net_spin_μB": 0, "structure": "One In lies on a 6-fold site of Ga, with 6 O at 2.04 to 2.42 Å. One O lies between the sites, with 2 O at 1.39 to 1.42 Å. Those two atoms are 2.89 Å apart. Of the host's other atoms, these have drawn apart: Ga–O from 1.94 to 2.71 Å.", "energy_eV": {"HSE06": -2381.473}, "of_which_Kumagai_Oba_correction_eV": 0.814, "nearest_atoms": ["In -0.90 0.85 0.76", "O 0.90 -0.85 -0.76", "O -0.48 -1.05 -0.69", "O 1.60 -1.92 -1.37", "O -2.88 0.77 0.26", "O -0.43 2.42 -0.53", "O -0.99 2.44 2.16", "O 1.13 0.79 1.40", "O -1.00 -0.83 2.10", "O 2.11 0.91 -1.75", "Ga 2.49 -2.24 0.36", "Ga 2.46 0.84 0.06", "O 1.03 -2.27 1.47", "Ga 2.34 -0.57 -2.97", "Ga -1.10 -0.75 -2.56"], "next_state_found": {"method": "HSE06", "higher_by_eV": {"HSE06": 0.43}, "net_spin_μB": 2, "structure": "One In lies between the sites, with 6 O at 1.99 to 2.38 Å. One O lies 0.81 Å from a 3-fold site of O, with 1 O at 1.20 Å. A 4-fold site of Ga is empty, 1.19 Å from the In and 1.64 Å from the O. Those two atoms are 2.78 Å apart. Of the host's other atoms, these have drawn apart: O–Ga from 1.94 to 3.05 Å. Its largest moments, in μB, are 0.89 on O and 0.88 on O."}}, {"method": "HSE06", "charge": 1, "stable_for_fermi_levels_eV": [0.67, 1.46], "net_spin_μB": 1, "structure": "One O lies between the sites, with 1 O at 1.33 Å. One In lies on a 6-fold site of Ga, with 7 O at 2.07 to 2.55 Å. Those two atoms are 2.55 Å apart. Its largest moments, in μB, are 0.63 on O and 0.21 on O.", "energy_eV": {"HSE06": -2380.806}, "of_which_Kumagai_Oba_correction_eV": 0.249, "nearest_atoms": ["O 0.80 0.00 -0.99", "In -0.80 0.00 0.99", "O 2.11 0.01 -1.21", "O -2.84 -0.01 0.66", "O -0.52 -1.73 -0.19", "O -0.52 1.72 -0.19", "O 1.20 0.00 1.81", "O -0.93 1.61 2.49", "O -0.93 -1.61 2.49", "Ga -0.91 1.55 -1.97", "Ga -0.91 -1.56 -1.97", "Ga 2.66 0.00 0.74"], "next_state_found": {"method": "HSE06", "higher_by_eV": {"HSE06": 0.08}, "net_spin_μB": 1, "structure": "One In lies on a 6-fold site of Ga, with 6 O at 2.05 to 2.20 Å. One O lies 0.92 Å from a 3-fold site of O, with 1 O at 1.29 Å and 1 Ga at 2.02 Å. Those two atoms are 2.98 Å apart. Of the host's other atoms, these have drawn apart: Ga–O from 1.94 to 2.90 Å. Its largest moments, in μB, are 0.53 on O and 0.39 on O."}}, {"method": "HSE06", "charge": 0, "stable_for_fermi_levels_eV": [1.46, 3.07], "net_spin_μB": 0, "structure": "One In lies on a 6-fold site of Ga, with 7 O at 2.07 to 2.29 Å. One O lies 0.95 Å from a 3-fold site of O, with 1 O at 1.49 Å, 1 Ga at 1.97 Å and 1 In at 2.29 Å. Those two atoms are 2.29 Å apart.", "energy_eV": {"HSE06": -2379.347}, "of_which_Kumagai_Oba_correction_eV": 0, "nearest_atoms": ["In -0.55 -0.57 0.82", "O 0.55 0.57 -0.82", "O -0.66 1.31 -0.37", "Ga -0.65 0.98 -2.33", "O -2.58 -0.54 0.43", "O -0.14 -2.22 -0.41", "O 1.46 -0.55 1.56", "O -0.67 -2.17 2.27", "O -0.67 1.08 2.28", "O 2.43 -0.56 -1.64", "Ga 2.73 -0.52 0.17"], "next_state_found": {"method": "HSE06", "higher_by_eV": {"HSE06": 0.08}, "net_spin_μB": 0, "structure": "One In lies on a 6-fold site of Ga, with 7 O at 2.07 to 2.60 Å. One O lies 0.89 Å from a 3-fold site of O, with 1 O at 1.41 Å and 1 Ga at 1.89 Å. Those two atoms are 2.60 Å apart. Of the host's other atoms, these have drawn apart: Ga–O from 1.94 to 2.77 Å."}}, {"method": "HSE06", "charge": -1, "stable_for_fermi_levels_eV": null, "net_spin_μB": 1, "structure": "One O lies between the sites, with 2 Ga at 2.02 to 2.10 Å, 2 O at 2.15 to 2.16 Å and 1 In at 2.29 Å. One In lies on a 6-fold site of Ga, with 7 O at 2.10 to 2.29 Å. Those two atoms are 2.29 Å apart. Its largest moments, in μB, are 0.67 on O, 0.19 on O and 0.17 on O.", "energy_eV": {"HSE06": -2376.169}, "of_which_Kumagai_Oba_correction_eV": 0.027}, {"method": "HSE06", "charge": -2, "stable_for_fermi_levels_eV": [3.07, 4.18], "net_spin_μB": 0, "structure": "One O lies between the sites, with 2 Ga at 1.92 to 1.94 Å, 1 In at 2.15 Å and 2 O at 2.39 to 2.45 Å. One In lies on a 6-fold site of Ga, with 7 O at 2.11 to 2.28 Å. One O lies between the sites, with 3 Ga at 1.87 to 2.03 Å, 1 In at 2.16 Å and 2 O at 2.34 to 2.39 Å. A 3-fold site of O is empty, 1.33 Å from the O, 1.85 Å from the In and 1.10 Å from the O.", "energy_eV": {"HSE06": -2373.203}, "of_which_Kumagai_Oba_correction_eV": 0.325, "nearest_atoms": ["O 1.15 0.22 -0.55", "In -0.25 1.01 0.87", "O -0.98 -0.76 -0.12", "Ga -0.20 -0.42 -1.80", "Ga -0.47 -2.12 1.07", "Ga 2.76 0.96 0.20", "Ga -2.95 -0.55 0.32", "O -2.36 1.15 0.74", "O 0.12 2.79 -0.25", "O 1.70 1.08 1.83", "O -0.46 -0.58 2.48", "O -0.43 2.68 2.41", "O -2.43 -2.22 1.00", "O 3.16 1.12 -1.62", "O -1.28 -1.95 -2.37"], "next_state_found": {"method": "HSE06", "higher_by_eV": {"HSE06": 0.11}, "net_spin_μB": 0, "structure": "One O lies between the sites, with 3 Ga at 2.02 to 2.08 Å, 1 In at 2.26 Å and 3 O at 2.40 to 2.42 Å. One In lies on a 6-fold site of Ga, with 7 O at 2.10 to 2.32 Å. Those two atoms are 2.26 Å apart. Of the host's other atoms, these have drawn together: O–Ga from 3.30 to 2.14 Å."}}], "search": {"charges_tried": [-4, -3, -2, -1, 0, 1, 2], "r2SCAN_relaxations_in_the_small_cell": 492, "r2SCAN_relaxations_in_the_main_cell": 48, "HSE06_relaxations": 44}, "host_crystal": {"lattice": "relaxed in r²SCAN", "primitive_cell_Å": ["0.0000 3.0389 0.0000", "-1.3883 0.0000 5.6397", "6.1273 -1.5195 0.0024"], "atoms_Å": ["Ga 0.7000 0.0000 1.6630", "Ga 4.0390 1.5195 3.9792", "Ga 3.9246 0.0000 1.0480", "Ga 0.8144 1.5195 4.5941", "O 1.1667 0.0000 3.4363", "O 3.5723 1.5195 2.2059", "O 2.0360 0.0000 0.3591", "O 2.7030 1.5195 5.2830", "O 5.0319 0.0000 4.2674", "O -0.2929 1.5195 1.3748"], "static_permittivity_in_r2SCAN_xx_yy_zz": [10.2, 10.4, 12.2], "supercells": {"small": {"atoms": 80, "nearest_image_Å": 9.5}, "main": {"atoms": 170, "nearest_image_Å": 12.6, "matrix": [[-2, -2, -1], [-4, 1, 0], [1, -1, -2]], "k_point": [0.23, -0.188, -0.083]}, "large": {"atoms": 340, "nearest_image_Å": 16.3}}}, "notes_on_the_results": {"notes_with_values_in_HSE06_unless_they_name_another_method": ["In_Ga–O_i(+2) has a state in which atoms of the host have joined or left their sites to take the further holes, which isn't counted. It would lie under the less positive charges for a Fermi level below 0.78 eV. The state that is given lies 0.11 eV above it.", "O_i(+2) has a state in which atoms of the host have joined or left their sites to take the further holes, which isn't counted. It would lie under the less positive charges for a Fermi level below 0.57 eV.", "In HSE06 the host traps a hole by itself, 0.24 eV from the band's edge, so a further one that a defect holds no more than 0.05 eV deeper isn't counted."]}, "run_times": ["search of many r²SCAN relaxations, four at a time, in the small cell, 11 runs (80 to 81 atoms): 779 to 3,552 s each on 16 vCPUs (AMD EPYC, Intel Xeon).", "r²SCAN relaxation, in the main cell, 49 runs: 52 to 321 s each on 8 vCPUs (AMD EPYC, Intel Xeon).", "HSE06 band edges, in the primitive cell (10 atoms): 16 s on 32 vCPUs (AMD EPYC).", "r²SCAN band edges, in the primitive cell, 2 runs (10 atoms): 4 to 44 s each on 32 vCPUs (AMD EPYC).", "HSE06 relaxation, in the main cell, 45 runs: 7 to 36 s each on one H100.", "r²SCAN relaxation, in the large cell: 58 s on 32 vCPUs (AMD EPYC).", "r²SCAN relaxation, in the large cell, 4 runs: 6 to 12 s each on one H100.", "PBE0 relaxation, in the main cell, 5 runs: 6 to 9 s each on one H100.", "PBE0 band edges, in the primitive cell (10 atoms): 13 s on 32 vCPUs (AMD EPYC)."]}